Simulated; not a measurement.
{"formula": "TiRuSi", "space_group": "Ima2", "property": "electric field gradients and quadrupole couplings", "method": {"name": "r²SCAN", "program": "dft", "known_error": "In our tests on 74 crystals, 83 quadrupole couplings of various elements lay typically 10% from the measured ones, and within 25% four times in five, though small ones can be far off."}, "notes": ["The gradients are for atoms at rest. Vzz is the tensor's principal value of largest size. A coupling is the size of eQVzz/h, for the isotope's tabulated quadrupole moment Q (Stone, IAEA, INDC(NDS)-0833, 2021). A site's number counts its element's sites in the structure's order."], "caution": "The crystal's structure or ground state is in some doubt; see the notes after the results.", "values": {"sites": {"Ti1": {"Vzz_1e21_V_per_m2": -1.97, "asymmetry": 0.32, "Vzz_axis": "at 86° to its shortest bond (to Si)", "isotope": "49Ti", "quadrupole_coupling_size_MHz": 11.7, "highest_NQR_line_MHz": 2.49}, "Ti2": {"Vzz_1e21_V_per_m2": 1.31, "asymmetry": 0.06, "Vzz_axis": "at 51° to its shortest bond (to Si)", "isotope": "49Ti", "quadrupole_coupling_size_MHz": 7.8, "highest_NQR_line_MHz": 1.67}, "Ti3": {"Vzz_1e21_V_per_m2": -3.16, "asymmetry": 0.53, "Vzz_axis": "at 63° to its shortest bond (to Si)", "isotope": "49Ti", "quadrupole_coupling_size_MHz": 18.9, "highest_NQR_line_MHz": 3.92}, "Ru1": {"Vzz_1e21_V_per_m2": 6.02, "asymmetry": 0.18, "isotope": "101Ru", "quadrupole_coupling_size_MHz": 67.0, "highest_NQR_line_MHz": 20.0}, "Ru2": {"Vzz_1e21_V_per_m2": 2.66, "asymmetry": 0.2, "isotope": "101Ru", "quadrupole_coupling_size_MHz": 29.6, "highest_NQR_line_MHz": 8.81}, "Si1": {"Vzz_1e21_V_per_m2": -2.51, "asymmetry": 0.55}, "Si2": {"Vzz_1e21_V_per_m2": 1.9, "asymmetry": 0.13}}}, "structure": {"cell": {"a": 7.056, "b": 11.141, "c": 6.458}, "sites": [["Ti", "4b", 0.25, 0.004, 0], ["Ti", "4b", 0.25, 0.2238, 0.3526], ["Ti", "4b", 0.25, 0.6954, 0.8797], ["Ru", "4a", 0, 0, 0.3294], ["Ru", "8c", 0.035, 0.6263, 0.2071], ["Si", "4b", 0.25, 0.031, 0.5902], ["Si", "8c", 0.0072, 0.6675, 0.5786]], "relaxed_in": "r²SCAN", "starting_structure": "a measured one from the Crystallography Open Database"}, "ground_state": {"method": "r²SCAN", "program": "dft", "energy_above_hull_meV_per_atom": 0, "magnetic_order": "none"}, "notes_on_the_results": {"notes": ["At Ru1, Ru2, Si1 and Si2, a coarser mesh of k-points may change the gradient by up to a quarter, or by 0.04 × 10²¹ V/m² where it is small.", "The remaining notes are on the crystal's structure and ground state.", "Learned potentials relaxed some other structures of this formula and put them higher, and DFT didn't calculate them, so one may still be lower."]}, "run_times": {"this_property": ["r²SCAN single point with electric field gradients, 2 runs (18 atoms): 19 s (384 k-points) and 36 s (720 k-points) on 16 vCPUs (AMD EPYC)."]}}